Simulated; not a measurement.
{"formula": "Y4GaSbS9", "space_group": "Aea2", "property": "effective masses", "method": {"name": "r²SCAN without spin–orbit coupling or phonons, as the bare bands' conductivity masses, averaged over each edge's carriers at 300 K", "program": "The DFT code and BoltzTraP2 26.3.1"}, "notes": ["A carrier's mass is the harmonic mean over directions.", "The distance to the next band is the least at one k-point, among the states within 0.1 eV of the edge.", "Spin–orbit coupling on its heavy atoms can change the masses markedly.", "Coordinates of k are in the reciprocal axes of the conventional cell.", "The remaining notes are on the crystal's structure and ground state.", "The gap in r²SCAN is typically 20 to 30% too narrow, by our tests."], "caution": "Some of these results are doubtful; see the notes after them.", "values": {"electron_mass_mₑ": 3.1, "electron_masses_by_direction_mₑ": {"along b": 1.9, "along c": 3.0, "along a": 8.4}, "electron_density_of_states_mass_mₑ": 3.8, "effective_density_of_conduction_states_at_300_K_per_cm3": 1.8e+20, "conduction_bottom_at": "zone-boundary point k = (0, 0, 1)", "distance_to_the_next_conduction_band_eV": 0.0, "hole_mass_mₑ": 2.8, "hole_masses_by_direction_mₑ": {"along a": 1.9, "along b": 2.5, "along c": 6.9}, "hole_density_of_states_mass_mₑ": 5.1, "effective_density_of_valence_states_at_300_K_per_cm3": 2.9e+20, "valence_top_at": "near k = (0.35, 0.03, 0)", "distance_to_the_next_valence_band_eV": 0.0}, "structure": {"cell": {"a": 13.515, "b": 13.885, "c": 14.133}, "sites": [["Y", "8b", 0.0992, 0.1713, 0], ["Y", "8b", 0.104, 0.1096, 0.453], ["Y", "8b", 0.1868, 0.1658, 0.7187], ["Y", "8b", 0.1891, 0.3902, 0.4917], ["Ga", "8b", 0.0901, 0.3946, 0.227], ["Sb", "8b", 0.1143, 0.4209, 0.7633], ["S", "4a", 0, 0, 0.0079], ["S", "4a", 0, 0, 0.6344], ["S", "8b", 0.0141, 0.1926, 0.8192], ["S", "8b", 0.0699, 0.2543, 0.5744], ["S", "8b", 0.0817, 0.0943, 0.2567], ["S", "8b", 0.0994, 0.4099, 0.936], ["S", "8b", 0.1881, 0.3005, 0.1321], ["S", "8b", 0.1969, 0.4862, 0.3154], ["S", "8b", 0.2446, 0.232, 0.3872], ["S", "8b", 0.2464, 0.0579, 0.0709]], "relaxed_in": "r²SCAN", "starting_structure": "a measured one from the Crystallography Open Database"}, "ground_state": {"method": "r²SCAN", "program": "dft", "energy_above_hull_meV_per_atom": 0, "magnetic_order": "none"}, "notes_on_the_results": {"on_the_method": {"known_error": "We have no test on bands as narrow as its electrons', whose masses depend strongly on the functional, and whose real carriers often hop as small polarons, while in our tests the holes' masses of nine semiconductors were 13% off HSE06's."}}, "run_times": {"this_property": ["r²SCAN single point with band energies, 7 runs (60 atoms, 8 k-points): from 12 s (bands at 1 k-point) to 13 min (bands at 320 k-points) on 16 vCPUs (AMD EPYC), summing to 39 min.", "BoltzTraP2, band interpolation and Boltzmann transport (60 atoms, 19 bands, 398 irreducible k-points): 6 s on 4 vCPUs (AMD EPYC).", "Together these used 10 vCPU-hours."]}}